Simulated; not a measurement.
{"formula": "Tl2Pb3HgCl8", "space_group": "R3m", "property": "Bader charges", "method": {"name": "r²SCAN+rVV10, with Bader's analysis of the density", "program": "our DFT code", "known_error": "In our tests on over 100 crystals, our DFT code's and VASP's mean charges of an element differed by 0.01 e in the median, and by about 0.3 e at most, in perchlorates, where our DFT code's match a calculation with all the electrons."}, "notes": ["A Bader charge is not an oxidation state: in a salt it's usually smaller, and in an alloy it also counts how the atoms share the space.", "Our own script averages the atoms' charges, and gives any maximum of the density on a bond between two like atoms of a non-metal or metalloid to those atoms.", "The values leave out spin–orbit coupling.", "The remaining notes are on the crystal's structure and ground state.", "Without spin–orbit coupling, the gap in r²SCAN+rVV10 of a halide of Tl or Pb is typically about 10% too narrow.", "With spin–orbit coupling a gap in r²SCAN+rVV10 is usually too narrow, so it needn't be nearer the real one than the gap without."], "values": {"mean_charges_e": {"Tl": 0.77, "Pb": 1.32, "Hg": 0.02, "Cl": -0.69}, "mean_basin_volumes_Å3": {"Tl": 36.5, "Pb": 24.5, "Hg": 47.1, "Cl": 34.9}}, "structure": {"cell": {"a": 8.423, "c": 24.827}, "sites": [["Tl", "3a", 0, 0, 0], ["Tl", "3a", 0, 0, 0.3686], ["Pb", "9b", 0.1665, 0.8335, 0.8359], ["Hg", "3a", 0, 0, 0.646], ["Cl", "3a", 0, 0, 0.237], ["Cl", "3a", 0, 0, 0.7756], ["Cl", "9b", 0.1558, 0.8442, 0.096], ["Cl", "9b", 0.1817, 0.8183, 0.5662]], "relaxed_in": "r²SCAN+rVV10", "starting_structure": "a calculated one from the Alexandria database"}, "ground_state": {"method": "r²SCAN+rVV10", "program": "our DFT code", "energy_above_hull_meV_per_atom": 158, "magnetic_order": "none"}, "notes_on_the_results": {"notes": ["The basins leave out 7% of the cell, where the density is under 0.001 electrons per bohr³."]}, "run_times": {"this_property": ["Our DFT code, r²SCAN+rVV10 single point with Bader charges (14 atoms, 108 k-points): 55 s on 4 vCPUs (Intel Xeon)."]}}